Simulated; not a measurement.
{"formula": "LaMnS3", "space_group": "Pnma", "property": "orbital make-up of the electronic states", "method": {"name": "r²SCAN, with Löwdin's projections of the states", "program": "our DFT code", "known_error": "In our tests on 61 crystals, our DFT code and VASP agreed within 0.05 eV on a centre and 1 point on a share nine times in ten, but another choice of orbitals often changes a share by 10 to 60% of itself, and typically moves a centre by 0.1 eV, or by 0.3 for an early metal's d and 0.7 for a metal's p."}, "notes": ["Our DFT code projects the states on free atoms' orbitals, made orthogonal by Löwdin's method, and our own script averages over energy, so counts and shares are approximate.", "A shell's centre is the mean energy of the middle 80% of its filled states, over all its element's atoms, and its marks are the means around their 10% and 90% points. Its count includes its share of the bonds, so a formally empty shell has one too.", "Energies are from the Fermi level, and states are counted down to −12 eV, or −17 for La 5d and S 3p. A shell may have gaps between its marks, so its centre is a mean and needn't be a level. Weight in a distant band can pull a mark far out, and the centre too.", "Densities of states are of both spins, and are converged to about 5%, except beside narrow peaks and in dips. Those at the Fermi level are averaged over about 0.1 eV, so beside a steep edge they take in its tail.", "The rest of the states lies in shells that aren't named, such as most elements' outer s, or in no orbital, as between the atoms. Most metals' empty p shells aren't projected on, so their neighbours' counts and shares take in part of that weight.", "The d shell of La is wide enough to take in part of the neighbours' states, so its weight in the filled states and at the Fermi level can be too high.", "The f shell of La is empty in the free atom, so its count is mixed in from other states, and its weight in the filled states and at the Fermi level depends much on the projection.", "The remaining notes are on the crystal's structure and ground state.", "r²SCAN can give a metal moments that are too large, or that the real one lacks, and can choose the wrong order."], "caution": "The crystal's structure or ground state is in some doubt; see the notes after the results.", "structure": {"cell": {"a": 7.936, "b": 3.928, "c": 13.03}, "sites": [["La", "4c", 0.0804, 0.25, 0.1676], ["Mn", "4c", 0.3482, 0.25, 0.947], ["S", "4c", 0.2074, 0.25, 0.7897], ["S", "4c", 0.3387, 0.25, 0.5089], ["S", "4c", 0.4736, 0.25, 0.1077]], "relaxed_in": "r²SCAN", "starting_structure": "a calculated one from the Open Quantum Materials Database"}, "values": {"filled_shells": {"La 5d": {"electrons_per_atom": 1.8, "centre_eV": null, "lower_mark_eV": null, "upper_mark_eV": -1.8}, "La 4f": {"electrons_per_atom": 0.2, "centre_eV": -2.22, "lower_mark_eV": -4.0, "upper_mark_eV": -0.7}, "Mn 3d": {"electrons_per_atom": 5.2, "centre_eV": -3.5, "lower_mark_eV": -4.9, "upper_mark_eV": -1.6}, "S 3p": {"electrons_per_atom": 4.7, "centre_eV": -3.11, "lower_mark_eV": -5.1, "upper_mark_eV": -1.2}}, "states_at_the_fermi_level_per_eV_per_atom": 0.092, "mean_states_per_eV_per_atom_in_ranges_from_the_fermi_level": {"−1.5 to 0 eV": 0.33, "−0.3 to 0 eV": 0.24, "0 to 0.3 eV": 0.16, "0 to 1.5 eV": 0.18}, "shares_at_the_fermi_level_percent": {"S 3p": 63, "Mn 3d": 25, "La 5d": 6, "La 4f": 2, "the rest": 4}, "states_at_the_fermi_level_per_eV_per_atom_of_its_element": {"La 5d": 0.029, "La 4f": 0.009, "Mn 3d": 0.11, "S 3p": 0.096}}, "ground_state": {"method": "r²SCAN", "program": "our DFT code", "energy_above_hull_meV_per_atom": 40, "magnetic_order": "antiferromagnetic"}, "notes_on_the_results": {"notes": ["Part of La 5d lies far down, among the s bands, which pull its lower mark down to −12.7 eV, and can pull its centre too, which comes out at −4.48 eV, so neither is given as a value.", "Within 1.5 eV of the Fermi level the density of states, per eV and atom and averaged over about 0.1 eV, is highest (0.66) at the lower end of that range. Within 1.5 eV of the Fermi level it is lowest (0.005) at +0.85 eV.", "The remaining notes are on the crystal's structure and ground state.", "Against the structure on which the magnetic orders were first compared, the lowest one's relaxation shifts atoms by up to 0.05 Å.", "The ground state's bands, in r²SCAN, touch or overlap only slightly, and that functional can close a real gap."]}, "run_times": {"this_property": ["Our DFT code, r²SCAN single point with density of states (20 atoms, 135 k-points, 765-point k-mesh for the density of states, spin-polarised): 2.9 min on 16 vCPUs (AMD EPYC)."]}}